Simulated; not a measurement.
{"title": "A matched pair for the selective deposition of TiO₂: Ti(NMe₂)₄, with BuSH as the inhibitor, on Ru(0001) and on TiO₂", "precursor": "Ti(NMe₂)₄ [tetrakis(dimethylamido)titanium]", "inhibitor": "BuSH [butanethiol]", "co-reactant": "H₂O [water]", "series": ["Selective deposition: each precursor, after BuSH [butanethiol], on two surfaces. The first is bare Ru(0001), and the second is amorphous TiO₂ with 4.1 OH per nm²", "Selective deposition: Ti(NMe₂)₄ [tetrakis(dimethylamido)titanium], after each inhibitor, on two surfaces. The first is bare Ru(0001), and the second is amorphous TiO₂ with 4.1 OH per nm²"], "method": "Plane-wave PAW DFT, on periodic slabs. Learned potentials quenched any glass and proposed the poses and paths, and r²SCAN+rVV10 refined the lowest, so it gives the structures, bond lengths and charges. The other functionals' energies are single points on those structures, with hybrids only where the slab has a gap. A lower pose or path may exist, and only a few sorts of first reaction were searched. On a layer those were up to three sorts at what is left of the surface, and one attack on the inhibitor.", "known_errors": "Such calculations failed our test of whether they predict a measured selectivity. A kinetic rule, which we fixed beforehand, turned their energies into a call of growth on one surface, on the other, or with no selectivity. It was right for 22 of 50 published cases (44%), where always saying “no selectivity” is right for 25. Of the 25 selective cases it got 6 and had 3 backwards, and it called 9 of the other 25 selective. Where all the functionals agreed it was right for 19 of 38. On 24 further cases it got 11, as does that same guess. This tests the slabs, the energies and that rule together, and says nothing of any one energy's accuracy. The simpler comparisons of rates that are given here weren't tested themselves, and neither they nor the methods' agreement should be read as a forecast of whether or where a film grows. Each surface is one small, ideal patch, which is taken to stay as it is. A rate is that of the most reactive site that was found, however scarce, so a face with few such sites can seem as reactive as one with many. Steps, grain boundaries, dirt, later reactions, the precursor's decomposition in the gas and the growth of nuclei are left out, so a ratio of first steps' rates isn't a film's selectivity. This method's transition states missed our check against measurements: r²SCAN+rVV10 put 18 of 19, mostly of small molecules on silicon and metals, lower against the gas than experiments do, and was off by 0.38 eV on average (76% of their mean size, or 3.7 decades in a rate at 250 °C), and rev-vdW-DF2 by 0.30 eV (59%). A second check judged r²SCAN+rVV10's mean errors by pass marks that we fixed beforehand. Its measurements are mostly of small molecules, and its desorptions mostly of weakly bound ones, near 200 K. The 55 free-energy barriers to desorption from metals were 22% off, mostly too high, which passes, but is no better than guessing one value for all (rev-vdW-DF2 was 30% off, mostly too low, and misses). Without Au and Ag r²SCAN+rVV10's error is 32%, which would miss. The 31 on bare oxides and graphite were 18% off, which passes (rev-vdW-DF2 was 29% off, and misses). The 20 prefactors of desorption were 1.5 decades off, mostly too high, which only just passes, but is no better than guessing one value for all. The 16 free-energy barriers to a first reaction on metals were 26% off, mostly too low, which misses (rev-vdW-DF2 was 26% off, mostly too low, and misses). The 14 free-energy barriers to a layer's decomposition on metals were 51% off, mostly too high, which misses, and is no better than guessing one value for all (rev-vdW-DF2 was 50% off, and misses). The worst was four times too high, in a perfect layer that left its fragments no free site, and 3 more layers gave no value. The 10 chances that a precursor reacts at a collision were 4.2 decades off, too high in 8, which misses, and is no better than guessing one value for all (rev-vdW-DF2 was 4.0 decades off, too high in 8, and misses). About half of those references are our estimates from the dose that saturates a face, whereas the calculation is for its best site. The 12 chances that H₂ or CH₄ reacts at a collision with a metal were 1.6 decades off, too high in 12, which passes (rev-vdW-DF2 was 1.0 decades off, too high in 10, and passes). The 43 full layers' densities were 27% off, which misses. On metals the outcome was right for 42 of 43 molecules that react on heating, and 18 of 27 that leave whole, which misses. Another 5 of its slowest cases hadn't ended. No rate was checked for a precursor of Mo, Ru or Hf, on a native oxide, or for any precursor on a layer.", "definitions": "Energies are electronic ones, in eV, with no zero-point term. A binding energy, a top and a reaction energy count from the surface and the molecule apart, and are negative where they lie lower. A reaction's top is its highest saddle, or what stands in for one, and its products may lie higher still. Its barrier is that top above the whole molecule's bound state, as it's given. No barrier was searched between that state and the gas or a path's start, so the desorption barrier is taken as the binding's size. A reaction's values are those of the site where its path was followed, and its product may lie lower at another. A table of the fastest reaction's rates takes each method's own fastest at each temperature. But on a layer each reaction's way in from the gas was followed too, and gives the top where it's the harder step. A layer's loss counts from the intact layer, with any co-reactant apart. It's that of one of the better-held molecules, so a weaker one may go sooner, and the last ones later. A method that has no value for it is given r²SCAN+rVV10's in the fates. Those and the uptakes are a freshly dosed layer's, before any co-reactant. A star marks what is bound to the surface, and ·H a molecule or ligand that has taken up a hydrogen.", "rates": {"about": "Rates are by transition-state theory, from each named method's energies on r²SCAN+rVV10's structures, with a value for each temperature. The spread is the range of the methods' logarithms. rev-vdW-DF2 and optB88-vdW are close kin, so their agreement shows little. Gases are ideal, with their translation, rigid rotation, symmetry number and spin. Calculated vibrations are r²SCAN+rVV10's harmonic ones, of the whole molecule and of the surface's light atoms that it engages. A small imaginary one counts as real, and any under 50 cm⁻¹ is raised to that. Estimated vibrations come from a rule of ours, which turns a gas's rigid motions into soft vibrations and is fitted to calculated ones, so their prefactors are only typical ones. On 919 calculated states, most of them outside that fit, it misses the free energy's thermal part by 12% on average (about 13-fold in a rate at 280 °C), and by far more with bulky ligands, so it's shifted to match a like calculated state where there is one. For a bulky precursor that is bonded or reacting on an insulator's layer, that shift instead comes from fits of ours to how tightly its structure is held, made on about 4,000 calculated states. With each face left out in turn, they miss those states' thermal part by 5% on average (about threefold in a rate at 250 °C). They're less sure in the most crowded states, and at a top that is no saddle. On a conductor's layer the same fits are used, and are less sure, since they were made on insulators. They're corrected there by half of their mean miss on the clean face, for that precursor or else for others. Every site is taken to cover 0.2 nm², to match the calculated one, to ignore its neighbours and to trap each molecule that strikes it while it's empty. Desorption follows from that by detailed balance. “At once” marks a constant over kT/h, about 10¹³ s⁻¹, where this theory fails and no spread is given. A reaction's rate is how fast an unreacted site is converted for good, if that were its only reaction. A product can fall back until its by-product leaves, or until a further step uses it up, which is assumed to take a second. Only the time that a site spends unreacted is counted, so a rate can exceed that step's. A reaction with no barrier, whose product lies below the bound molecule, is taken straight from the gas, with no wait as that molecule, so its rate is an upper limit. A layer's group that leaves as a molecule counts as lost only once it's in the gas. An H atom that splits off an arriving molecule on a metal is assumed not to return. The rate includes the wait for a molecule, so it can't exceed the collisions, and methods that all reach that limit may still differ on the barrier. Tunnelling, other conformers and a weakly bound molecule's free gliding are left out, so the spread isn't the whole error. These are single steps on an ideal face, and not rates of growth.", "celsius": [150, 250, 350], "pressures_Pa": {"precursor": 10, "inhibitor": 100, "co-reactant": 100}}, "surfaces": {"Ru(0001)": {"is": "bare Ru(0001)", "work_function_eV": {"r²SCAN+rVV10": 5.15}}, "TiO₂": {"is": "amorphous TiO₂ with 4.1 OH per nm²", "note": "This is one patch of 1.5 nm² of one glass, whose sites differ from each other and from other patches'. It has a hollow about 5 Å deep. In r²SCAN+rVV10 its three water molecules gain 1.35, 1.05 and 0.44 eV in turn, so the last is too weakly bound to stay even in moist air, and the second would probably desorb in a hot, dry reactor.", "slab's_band_edges_from_the_vacuum_eV": {"r²SCAN+rVV10": {"highest_filled": -7.81, "lowest_empty": -4.6}, "HSE06-D3(BJ)": {"highest_filled": -8.55, "lowest_empty": -4.15}}}}, "precursor_on_the_clean_surfaces": {"Ru(0001)": {"cell": "1.01 nm², 64 atoms before the gas, 3×3 k-points and 510 eV", "doubts": ["Some of these results are doubtful; see the notes after them."], "whole_molecule": {"held_by": "3 bonds between its Ti and the face's Ru and 3 bonds between its N and the face's Ru", "shortest_distances_Å": {"its Ti to the face's Ru": 2.76, "its N to the face's Ru": 2.16}, "its_most_stretched_bond": "Ti–N, by 8%", "bader_charge_of_the_bound_molecule_e": -0.11, "binding_energy_eV": {"r²SCAN+rVV10": -3.74, "rev-vdW-DF2": -3.02, "optB88-vdW": -2.98, "spread": "0.76 eV (20%)"}, "vibrations": "calculated", "desorption": {"log10_prefactor_per_second_at_250_C": 23.8, "log10_rate_constant_per_second": {"r²SCAN+rVV10": [-20.6, -12.1, -6.3], "rev-vdW-DF2": [-12.0, -5.1, -0.5], "optB88-vdW": [-11.5, -4.8, -0.2], "spread": [9.1, 7.3, 6.1]}}}, "fastest_reaction_by_r²SCAN+rVV10_at_250_C": {"equation": "Ti(NMe₂)₄ → C₈H₂₃N₄Ti* + H*, by C–H scission", "doubts": ["Some of these results are doubtful; see the notes after them."], "sort": "scission of one of its C–H bonds", "lengths_at_its_top_Å": {"C–H, parting": 1.52}, "bader_charge_of_the_gas's_atoms_at_its_end_e": -0.6, "reaction_energy_eV": {"r²SCAN+rVV10": -4.35, "rev-vdW-DF2": -3.58, "optB88-vdW": -3.42, "spread": "0.93 eV (21%)"}, "vibrations": "calculated", "log10_prefactor_per_second_at_250_C": 13.1, "notes_on_the_results": {"doubts": ["On its path the molecule comes near its periodic image, so the values include that contact."]}}, "other_reactions": [{"equation": "Ti(NMe₂)₄ → Ti(NMe₂)₃* + NMe₂*", "no_result": "DFT followed it, but its top, its product or its rate was unsound, so its values are left out. As calculated it wasn't clearly faster than those that are given, though it might be."}], "notes_on_the_results": {"doubts": ["The bound molecule comes within 3.0 Å of its periodic image, so its energy includes that contact."]}}, "TiO₂": {"cell": "1.46 nm², 117 atoms before the gas, 1×1 k-points and 540 eV", "whole_molecule": {"held_by": "2 bonds between its N and the face's Ti and 1 bond between its Ti and the face's O", "shortest_distances_Å": {"its N to the face's Ti": 2.21, "its Ti to the face's O": 2.16}, "its_most_stretched_bond": "Ti–N, by 10%", "bader_charge_of_the_bound_molecule_e": 0.29, "binding_energy_eV": {"r²SCAN+rVV10": -1.97, "rev-vdW-DF2": -1.49, "optB88-vdW": -1.86, "HSE06-D3(BJ)": -1.93, "ωB97M-V": -1.97, "spread": "0.48 eV (24%)"}, "vibrations": "calculated", "desorption": {"log10_prefactor_per_second_at_250_C": 24.3, "log10_rate_constant_per_second": {"r²SCAN+rVV10": [3.2, 7.3, 10.0], "rev-vdW-DF2": [8.9, 11.9, "at once"], "optB88-vdW": [4.6, 8.4, 10.9], "HSE06-D3(BJ)": [3.7, 7.7, 10.3], "ωB97M-V": [3.3, 7.3, 10.0], "spread": [5.7, 4.6, null]}}}, "fastest_reaction_by_r²SCAN+rVV10_at_250_C": {"equation": "O–H* + Ti(NMe₂)₄ → O–Ti(NMe₂)₃* + HNMe₂", "doubts": ["Some of these results are doubtful; see the notes after them."], "sort": "exchange of its NMe₂ with the face's O–H", "reaction_energy_with_the_by_product_in_the_gas_eV": {"r²SCAN+rVV10": -1.88, "rev-vdW-DF2": -1.64, "optB88-vdW": -1.9, "HSE06-D3(BJ)": -2.02, "ωB97M-V": -1.91, "spread": "0.38 eV (20%)"}, "desorption_barrier_of_the_by_product_eV": {"r²SCAN+rVV10": 0.67, "rev-vdW-DF2": 0.52, "optB88-vdW": 0.64, "HSE06-D3(BJ)": 0.58, "ωB97M-V": 0.69, "spread": "0.17 eV (25%)"}, "vibrations": "calculated", "notes_on_the_results": {"doubts": ["No barrier was found on the path to its product, so its rate is an upper limit."]}}, "other_reactions": [{"equation": "Ti(NMe₂)₄ → Ti(NMe₂)₃* + NMe₂*", "doubts": ["Some of these results are doubtful; see the notes after them."], "r²SCAN+rVV10": {"reaction_energy_eV": -1.9}, "notes_on_the_results": {"doubts": ["At 250 °C its product mostly falls back.", "One of its bonds parts where no saddle was located, so its saddle is that of another stage.", "Its reaction energy is that of a lower form of the product, to which no way was calculated."]}}]}}, "inhibitor_on_the_clean_surfaces": {"Ru(0001)": {"cell": "1.01 nm², 64 atoms before the gas, 3×3 k-points and 510 eV", "whole_molecule": {"held_by": "2 bonds between its S and the face's Ru", "shortest_distances_Å": {"its S to the face's Ru": 2.3}, "bader_charge_of_the_bound_molecule_e": -0.01, "binding_energy_eV": {"r²SCAN+rVV10": -2.08, "rev-vdW-DF2": -1.77, "optB88-vdW": -1.71, "spread": "0.37 eV (18%)"}, "vibrations": "calculated", "desorption": {"log10_prefactor_per_second_at_250_C": 18.3, "log10_rate_constant_per_second": {"r²SCAN+rVV10": [-5.8, -1.2, 1.9], "rev-vdW-DF2": [-2.1, 1.8, 4.5], "optB88-vdW": [-1.4, 2.4, 4.9], "spread": [4.4, 3.6, 3.0]}}}, "fastest_reaction_by_r²SCAN+rVV10_at_250_C": {"equation": "BuSH → SBu* + H*, by S–H scission", "sort": "scission of its S–H bond", "lengths_at_its_top_Å": {"S–H, parting": 1.4}, "bader_charge_of_the_gas's_atoms_at_its_end_e": -0.54, "reaction_energy_eV": {"r²SCAN+rVV10": -3.55, "rev-vdW-DF2": -3.14, "optB88-vdW": -3.02, "spread": "0.53 eV (15%)"}, "vibrations": "calculated", "log10_prefactor_per_second_at_250_C": 12.3}, "other_reactions": [{"equation": "BuSH → C₄H₉S* + H*, by C–H scission", "doubts": ["Some of these results are doubtful; see the notes after them."], "r²SCAN+rVV10": {"reaction_energy_eV": -2.51}, "notes_on_the_results": {"doubts": ["Its reaction energy is that of a lower form of the product, to which no way was calculated."]}}]}, "TiO₂": {"cell": "1.46 nm², 117 atoms before the gas, 1×1 k-points and 540 eV", "whole_molecule": {"held_by": "1 bond between its S and the face's Ti", "shortest_distances_Å": {"its S to the face's Ti": 2.7}, "bader_charge_of_the_bound_molecule_e": 0.12, "binding_energy_eV": {"r²SCAN+rVV10": -1.12, "rev-vdW-DF2": -0.98, "optB88-vdW": -1.23, "HSE06-D3(BJ)": -1.26, "ωB97M-V": -1.12, "spread": "0.28 eV (25%)"}, "vibrations": "calculated", "desorption": {"log10_prefactor_per_second_at_250_C": 17.6, "log10_rate_constant_per_second": {"r²SCAN+rVV10": [5.7, 8.0, 9.5], "rev-vdW-DF2": [7.3, 9.3, 10.6], "optB88-vdW": [4.4, 6.9, 8.6], "HSE06-D3(BJ)": [3.9, 6.6, 8.3], "ωB97M-V": [5.7, 8.0, 9.5], "spread": [3.4, 2.7, 2.3]}}}, "fastest_reaction_by_r²SCAN+rVV10_at_250_C": {"equation": "OH* + BuSH → SBu* + H₂O", "sort": "condensation of its S–H with the face's O–H group", "lengths_at_its_top_Å": {"S–H, parting": 1.69, "H–O, forming": 1.16, "Ti–S, forming": 2.51}, "desorption_barrier_of_the_by_product_eV": {"r²SCAN+rVV10": 0.74, "rev-vdW-DF2": 0.65, "optB88-vdW": 0.67, "HSE06-D3(BJ)": 0.68, "ωB97M-V": 0.65, "spread": "0.09 eV (12%)"}, "vibrations": "calculated", "log10_prefactor_per_second_at_250_C": 11.8}, "other_reactions": [{"equation": "BuSH → SBu* + H*, by S–H scission", "doubts": ["Some of these results are doubtful; see the notes after them."], "r²SCAN+rVV10": {"reaction_energy_eV": -0.82}, "notes_on_the_results": {"doubts": ["At 250 °C its product mostly falls back.", "Its product is only a shoulder just past the saddle, and no settled form of it was found."]}}]}}, "inhibitor_layers": {"Ru(0001)": {"form": "a layer of C₄H₉S from BuSH, held by S–Ru bonds (BuSH → C₄H₉S* + ½ H₂)", "molecules_in_the_cell": 9, "molecules_per_nm2": 5.7, "height_Å": 7.7, "bonds_to_the_face": {"S–Ru": {"for_each_molecule": 2.8, "mean_Å": 2.37}}, "share_of_the_face_hidden_from_above": 0.99, "widest_opening_from_above_Å": 0.2, "widest_opening_with_one_missing_Å": 2.3, "energy_of_adding_the_first_eV": {"r²SCAN+rVV10": -2.93, "rev-vdW-DF2": -2.64, "optB88-vdW": -2.6, "spread": "0.33 eV (11%)"}, "loss_by_heat": {"equation": "C₄H₉S* → C₄H₉* + S*", "doubts": ["Some of these results are doubtful; see the notes after them."], "reaction_energy_eV": {"r²SCAN+rVV10": 0.16, "rev-vdW-DF2": 0.11, "optB88-vdW": 0.09, "spread": "0.07 eV (44%)"}, "vibrations": "calculated and estimated", "log10_rate_of_crossing_its_top_per_molecule_per_second": {"r²SCAN+rVV10": [4.7, 6.3, 7.4], "rev-vdW-DF2": [5.4, 6.8, 7.8], "optB88-vdW": [5.0, 6.5, 7.6], "spread": [0.7, 0.5, 0.4]}, "notes_on_the_results": {"doubts": ["By r²SCAN+rVV10 at 250 °C its product mostly falls back, so its rate of crossing is an upper limit on its decomposing by this path.", "In C₄H₉S* → C₄H₉* + S* nothing was followed to the gas. Its products were reached by no joined path, and may still lie far above their lowest places. So the molecule may decompose nearly as fast as it crosses that top.", "Its reaction energy is that of a lower form of the product, to which no way was calculated.", "The layer is crowded, in that its weakest molecule gains 1.0 eV less than a lone one in r²SCAN+rVV10. Any one molecule's loss can relieve that, so a fast loss may only thin the layer.", "Some states of C₄H₉S* → C₄H₈ + SH* were found at another of the layer's molecules than its first path, so the atoms that are listed for those may be a bystander's."]}}, "loss_by_H₂O": {"equation": "C₄H₉S* + H₂O → BuSH + OH*", "doubts": ["Some of these results are doubtful; see the notes after them."], "note": "In r²SCAN+rVV10 its top is crossed far faster than this, and the rate is set by the escape of what leaves.", "reaction_energy_with_the_by_product_adsorbed_eV": {"r²SCAN+rVV10": 0.85, "rev-vdW-DF2": 0.96, "optB88-vdW": 0.89, "spread": "0.11 eV (13%)"}, "reaction_energy_with_the_by_product_in_the_gas_eV": {"r²SCAN+rVV10": 2.14, "rev-vdW-DF2": 2.06, "optB88-vdW": 2.19, "spread": "0.13 eV (6%)"}, "the_same_with_the_product_settled_to_a_lower_form_which_the_rates_do_not_use_eV": {"r²SCAN+rVV10": 1.51, "rev-vdW-DF2": 1.43, "optB88-vdW": 1.52, "spread": "0.09 eV (6%)"}, "vibrations": "calculated", "notes_on_the_results": {"doubts": ["A stretch of its way has no located saddle, and a higher one may lie there.", "The layer is crowded, in that its weakest molecule gains 1.0 eV less than a lone one in r²SCAN+rVV10. Any one molecule's loss can relieve that, so a fast loss may only thin the layer."]}}}, "TiO₂": {"form": "a layer of C₄H₉S from BuSH, held by S–Ti bonds, in place of some of the face's OH (BuSH + OH* → C₄H₉S* + H₂O)", "molecules_in_the_cell": 4, "molecules_per_nm2": 2.7, "bonds_to_the_face": {"S–Ti": {"for_each_molecule": 1.2, "mean_Å": 2.4}}, "share_of_the_face_hidden_from_above": 0.84, "widest_opening_from_above_Å": 2.0, "widest_opening_with_one_missing_Å": 4.2, "face's_protons_left_in_the_cell": {"O–H": 2}, "energy_of_adding_the_first_eV": {"r²SCAN+rVV10": -0.16, "rev-vdW-DF2": -0.13, "optB88-vdW": -0.3, "HSE06-D3(BJ)": -0.4, "ωB97M-V": -0.14, "spread": "0.27 eV (169%)"}, "loss_by_heat": {"equation": "C₄H₉S* + H* → BuSH", "doubts": ["Some of these results are doubtful; see the notes after them."], "reaction_energy_with_the_by_product_in_the_gas_eV": {"r²SCAN+rVV10": 0.76, "rev-vdW-DF2": 0.59, "optB88-vdW": 0.85, "HSE06-D3(BJ)": 0.9, "ωB97M-V": 0.78, "spread": "0.31 eV (41%)"}, "vibrations": "calculated", "log10_rate_per_molecule_per_second": {"r²SCAN+rVV10": [3.9, 5.6, 6.7], "rev-vdW-DF2": [4.8, 6.3, 7.3], "optB88-vdW": [3.4, 5.2, 6.4], "HSE06-D3(BJ)": [4.8, 6.1], "ωB97M-V": [1.3, 3.5, 5.0]}, "notes_on_the_results": {"doubts": ["A stretch of its way has no located saddle, and a higher one may lie there.", "The step C₄H₉S* + H* → BuSH uses up a cell's 2 remaining acidic H, so by itself it can take at most 2 of its 4 molecules, and only thins the layer.", "The layer is crowded, in that its weakest molecule gains 0.3 eV less than a lone one in r²SCAN+rVV10. Any one molecule's loss can relieve that, so a fast loss may only thin the layer."]}}, "loss_by_H₂O": {"equation": "C₄H₉S* + H₂O → BuSH + OH*", "doubts": ["Some of these results are doubtful; see the notes after them."], "reaction_energy_with_the_by_product_in_the_gas_eV": {"r²SCAN+rVV10": 0.15, "rev-vdW-DF2": 0.14, "optB88-vdW": 0.34, "HSE06-D3(BJ)": 0.35, "ωB97M-V": 0.17, "spread": "0.21 eV (140%)"}, "vibrations": "calculated", "notes_on_the_results": {"doubts": ["The layer is crowded, in that its weakest molecule gains 0.3 eV less than a lone one in r²SCAN+rVV10. Any one molecule's loss can relieve that, so a fast loss may only thin the layer."]}}, "notes_on_the_results": {"doubts": ["At 200 °C, with the inhibitor at 100 Pa and what it gives off at 0.1 Pa, this layer's free energy is about 0.5 eV a cell above that of a layer of 1 molecule, by r²SCAN+rVV10 and a lone molecule's thermal terms. So it would fill only with more of the inhibitor, or less of that gas."]}}}, "precursor_on_a_full_layer": {"Ru(0001)": {"note": "These take the layer as given, though r²SCAN+rVV10 doesn't show it to stay at 150 or 250 or 350 °C.", "whole_molecule": {"held_by": "no bond or hydrogen bond, going by distances", "shortest_distances_Å": {"its H to an inhibitor's H": 2.25}, "height_of_its_Ti_above_the_undisturbed_layer's_highest_heavy_atom_Å": 3.5, "bader_charge_of_the_bound_molecule_e": 0.02, "binding_energy_eV": {"r²SCAN+rVV10": -0.62, "rev-vdW-DF2": -0.52, "optB88-vdW": -0.81, "spread": "0.29 eV (47%)"}, "vibrations": "estimated", "desorption": {"log10_rate_constant_per_second": {"r²SCAN+rVV10": [12.8, "at once", "at once"], "rev-vdW-DF2": ["at once", "at once", "at once"], "optB88-vdW": [10.5, 12.2, "at once"]}}}}, "TiO₂": {"note": "These take the layer as given, though r²SCAN+rVV10 doesn't show it to stay at 150 or 250 or 350 °C.", "cell": "1.46 nm², with 165 atoms in the slab and its layer, 1×1 k-points and a cutoff of 540 eV", "not_searched": ["The clean face's reaction Ti(NMe₂)₄ → Ti(NMe₂)₃* + NMe₂* wasn't searched here."], "whole_molecule": {"held_by": "bonding of its N to the face's Ti and bonding of its Ti to an inhibitor's S", "shortest_distances_Å": {"its Ti to an inhibitor's S": 2.68, "its N to the face's Ti": 2.14}, "height_of_its_Ti_above_the_undisturbed_layer's_highest_heavy_atom_Å": -1.1, "bader_charge_of_the_bound_molecule_e": 0.14, "binding_energy_eV": {"r²SCAN+rVV10": -1.58, "rev-vdW-DF2": -1.33, "optB88-vdW": -1.71, "HSE06-D3(BJ)": -1.61, "spread": "0.38 eV (24%)"}, "vibrations": "estimated", "desorption": {"log10_prefactor_per_second_at_250_C": 22.9, "log10_rate_constant_per_second": {"r²SCAN+rVV10": [5.4, 8.8, 11.0], "rev-vdW-DF2": [8.4, 11.2, 13.0], "optB88-vdW": [3.9, 7.5, 10.0], "HSE06-D3(BJ)": [5.0, 8.4, 10.7], "spread": [4.5, 3.7, 3.0]}}}, "fastest_reaction_by_r²SCAN+rVV10_at_250_C": {"doubts": ["Some of these results are doubtful; see the notes after them."], "sort": "an attack at the S that anchors the inhibitor, with a ligand going to the face's Ti", "reaction_energy_with_the_by_product_in_the_gas_eV": {"r²SCAN+rVV10": 0.1, "rev-vdW-DF2": 0.1, "optB88-vdW": 0.22, "HSE06-D3(BJ)": 0.23, "spread": "0.13 eV (130%)"}, "vibrations": "estimated", "notes_on_the_results": {"doubts": ["Its energy rises all the way to its products, with no transition state.", "The surface without what leaves was built afresh from the undisturbed layer, which gave a lower form than the search's own. No path to that form was searched."]}}}}, "precursor_on_a_layer_with_one_molecule_missing": {"Ru(0001)": {"note": "These take the layer as given, though r²SCAN+rVV10 doesn't show it to stay at 150 or 250 or 350 °C.", "whole_molecule": {"held_by": "no bond or hydrogen bond, going by distances", "shortest_distances_Å": {"its H to an inhibitor's H": 2.19}, "height_of_its_Ti_above_the_undisturbed_layer's_highest_heavy_atom_Å": 2.7, "bader_charge_of_the_bound_molecule_e": 0.01, "binding_energy_eV": {"r²SCAN+rVV10": -0.63, "rev-vdW-DF2": -0.56, "optB88-vdW": -0.86, "spread": "0.30 eV (48%)"}, "vibrations": "estimated", "desorption": {"log10_rate_constant_per_second": {"r²SCAN+rVV10": [12.6, "at once", "at once"], "rev-vdW-DF2": ["at once", "at once", "at once"], "optB88-vdW": [9.9, 11.6, 12.8]}}}, "fastest_reaction_by_r²SCAN+rVV10_at_250_C": {"equation": "Ti(NMe₂)₄ → C₈H₂₃N₄Ti* + H*, by C–H scission", "doubts": ["Some of these results are doubtful; see the notes after them."], "sort": "scission of one of its C–H bonds", "lengths_at_its_top_Å": {"C–H, parting": 1.85}, "reaction_energy_eV": {"r²SCAN+rVV10": 0.34, "rev-vdW-DF2": 0.53, "optB88-vdW": 0.16, "spread": "0.37 eV (109%)"}, "vibrations": "estimated", "log10_prefactor_per_second_at_250_C": 9.0, "notes_on_the_results": {"doubts": ["Its saddle wasn't followed down to the reactants and the products.", "Its product has a TiC₈H₂₃N₄ with no bond to the face or the layer. Whether that would stay wasn't calculated."]}}}, "TiO₂": {"note": "These take the layer as given, though r²SCAN+rVV10 doesn't show it to stay at 150 or 250 or 350 °C.", "cell": "1.46 nm², with 153 atoms in the slab and its layer, 1×1 k-points and a cutoff of 540 eV", "not_searched": ["The clean face's reaction Ti(NMe₂)₄ → Ti(NMe₂)₃* + NMe₂* wasn't searched here."], "whole_molecule": {"held_by": "bonding of its N to the face's Ti and bonding of its Ti to an inhibitor's S", "shortest_distances_Å": {"its Ti to an inhibitor's S": 2.66, "its N to the face's Ti": 2.13}, "height_of_its_Ti_above_the_undisturbed_layer's_highest_heavy_atom_Å": 0.5, "bader_charge_of_the_bound_molecule_e": 0.14, "binding_energy_eV": {"r²SCAN+rVV10": -1.58, "rev-vdW-DF2": -1.32, "optB88-vdW": -1.69, "HSE06-D3(BJ)": -1.6, "spread": "0.37 eV (23%)"}, "vibrations": "estimated", "desorption": {"log10_prefactor_per_second_at_250_C": 22.4, "log10_rate_constant_per_second": {"r²SCAN+rVV10": [5.0, 8.3, 10.6], "rev-vdW-DF2": [8.0, 10.8, 12.6], "optB88-vdW": [3.7, 7.3, 9.7], "HSE06-D3(BJ)": [4.7, 8.1, 10.4], "spread": [4.3, 3.5]}}}, "fastest_reaction_by_r²SCAN+rVV10_at_250_C": {"equation": "O–H* + Ti(NMe₂)₄ → O–Ti(NMe₂)₃* + HNMe₂", "sort": "exchange of its NMe₂ with the face's O–H", "lengths_at_its_top_Å": {"O–H, parting": 1.07, "H–N, forming": 1.49, "Ti–O, forming": 3.31}, "reaction_energy_with_the_by_product_in_the_gas_eV": {"r²SCAN+rVV10": -1.55, "rev-vdW-DF2": -1.4, "optB88-vdW": -1.7, "HSE06-D3(BJ)": -1.63, "spread": "0.30 eV (19%)"}, "desorption_barrier_of_the_by_product_eV": {"r²SCAN+rVV10": 0.6, "rev-vdW-DF2": 0.48, "optB88-vdW": 0.65, "HSE06-D3(BJ)": 0.44, "spread": "0.21 eV (35%)"}, "vibrations": "calculated and estimated", "log10_prefactor_per_second_at_250_C": 14.8}, "other_reactions": [{"equation": "[C₄H₉S]* + Ti(NMe₂)₄ → NMe₂* + [C₄H₉S]Ti(NMe₂)₃, where the inhibitor's group is in square brackets", "r²SCAN+rVV10": {"reaction_energy_with_the_by_product_in_the_gas_eV": 0.07}, "notes_on_the_results": {"doubts": ["It rises to its products, with no saddle."]}}]}}, "comparison": {"about": "These are calculated steps on ideal slabs, and no forecast of whether or where a film grows, even where the methods agree. A rule that we built on such steps called 22 of 50 published cases of selective deposition rightly (44%), where always saying “no selectivity” gets 25. What follows comes from the same states as the rates above. The precursor's uptake is how often an empty site gains it for at least a second. Where the bound molecule stays that long, every collision is assumed to count, less any that a calculated saddle before that state turns back. Otherwise it's the collisions times the chance of its likeliest reaction that leaves its central atom there. It has a range where a product can fall back or carry that atom off, or where the whole molecule, if it ignored its neighbours, would fill most sites but leaves within a second, as the further step that uses that state up takes a second or no time. Where r²SCAN+rVV10 has a by-product leave within that second, its calculated exit is the further step, and gives no range. By our own criterion the inhibitor stays where a lone molecule takes the layer's form within 100 s at 100 Pa, and then can't return to the gas within a second. A form that loses an H to a metal, or an acidic one to a bare metallic nitride's N or a metal's adsorbed O (whose hop to the metal is assumed), stays instead unless it's over 0.2 eV uphill in free energy, with that H adsorbed or gone as H₂ at 0.1 Pa, and always where we lack the H's energy. The layer is then taken to be complete, unless heat removes one of its molecules, or takes one over the top of a scission on a metal (other than a β hydrogen's), within a second, which may only thin it, and the precursor then has no rate. Nor has it where a form that wouldn't last crosses such a top, or loses one of two fragments other than H, sooner than it returns to the gas. Otherwise, where no form stays the surface is taken to be clean, though a few molecules may still break there, and where only another form does, whose layer wasn't calculated, the precursor has no rate. A layer is full by our own cut-off on what a further molecule gains, and a missing molecule's site is as it was before the inhibitor came. Further bonds, cross-links and reactions of a molecule's leftover ligands are left out, and only a few sorts of loss were searched. A form that has given off a by-product is assumed not to return, though on a hydroxylated oxide it might, by taking a neighbouring OH's proton.", "the_inhibitor's_fate": {"Ru(0001)": {"r²SCAN+rVV10": ["thins or decomposes", "thins or decomposes", "thins or decomposes"], "rev-vdW-DF2": ["thins or decomposes", "thins or decomposes", "thins or decomposes"], "optB88-vdW": ["thins or decomposes", "thins or decomposes", "thins or decomposes"]}, "TiO₂": {"r²SCAN+rVV10": ["is thinned by heat", "is thinned by heat", "is thinned by heat"], "rev-vdW-DF2": ["is thinned by heat", "is thinned by heat", "is thinned by heat"], "optB88-vdW": ["is thinned by heat", "is thinned by heat", "is thinned by heat"], "HSE06-D3(BJ)": ["is thinned by heat", "is thinned by heat", "is thinned by heat"], "ωB97M-V": ["is thinned by heat", "is thinned by heat", "is thinned by heat"]}}, "log10_of_the_precursor's_uptake_on_Ru(0001)_over_that_on_TiO₂": {"without the inhibitor": {"r²SCAN+rVV10": [0.0, 0.0, 0.0], "rev-vdW-DF2": [0.0, 0.0, 0.0], "optB88-vdW": [0.0, 0.0, 0.0], "spread": [0.0, 0.0, 0.0]}}, "at_250_C": {"the inhibitor": "By r²SCAN+rVV10, on Ru(0001) the inhibitor thins or decomposes, and on TiO₂ it is thinned by heat. On Ru(0001) heat breaks up a better-held molecule of the layer in very roughly 10^-6 s (C₄H₉S* → C₄H₉* + S*, +0.2 eV), though its fragments may rejoin. What that leaves can differ from the calculated gap. On TiO₂ heat removes a better-held molecule of the layer in very roughly 10^-6 s (C₄H₉S* + H* → BuSH, +0.8 eV), but that uses up the acidic H, and so only thins it. What that leaves can differ from the calculated gap. On TiO₂ H₂O removes a better-held molecule of the layer in about 10^-5 s (C₄H₉S* + H₂O → BuSH + OH*, +0.1 eV). What that leaves can differ from the calculated gap.", "without the inhibitor": "By r²SCAN+rVV10, on Ru(0001) the precursor binds by 3.7 eV and stays, and is assumed to be taken up at every collision, which is an upper limit, as any barrier on its way in is left out. On TiO₂ the precursor is taken up by reacting (O–H* + Ti(NMe₂)₄ → O–Ti(NMe₂)₃* + HNMe₂), at about 10^4 s⁻¹. On TiO₂ DFT didn't search for a barrier on the way to that path's start, so the rate may be too high. Its calculated uptake is within tenfold on the two by all 3 methods. It's over 1 s⁻¹ on both by all 3 methods."}}, "run_times": {"about": "Measured hours of all the calculations that this pair draws on, most of which other records share. A card is a GPU.", "programs": ["dft", "dft", "PET-MAD-S 1.6.0", "dft-python", "simple-dftd3 1.7"], "r²SCAN+rVV10": {"core_hours": 2921.83}, "rev-vdW-DF2": {"core_hours": 261.95}, "optB88-vdW": {"core_hours": 349.59}, "HSE06-D3(BJ)": {"core_hours": 95.79, "card_hours": 0.18}, "ωB97M-V": {"core_hours": 46.35, "card_hours": 0.42}, "searches, and other runs": {"core_hours": 1173.03, "card_hours": 0.33}}}